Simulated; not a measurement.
{"formula": "Na2Li3AuO4", "space_group": "C2/m", "property": "refractive index and optical absorption", "method": {"name": "r²SCAN by independent particles, moved to HSE06's gap, without excitons, local fields, phonons or spin–orbit coupling", "program": "dft", "known_error": "In our tests on 54 crystals with direct gaps over 1.2 eV, it missed the refractive index measured below the gap by 3% on average, while Abbe numbers were about a quarter too high, and absorption near the edge was often only half the measured."}, "notes": ["If p, d or f levels of Au form a band edge, spin–orbit coupling mixes them, which can brighten a weak or forbidden transition, though not one that parity forbids.", "If this gap lies between the filled and the empty d levels of Au, excitations within that shell can absorb light far below it.", "The onsets share the error of HSE06's gap. In our one test on a compound with trivalent Cu, Ag or Au, the mixed-valent AgO, HSE06's gap was a few tenths of an eV narrower than the measured one, though it often overstates other metals' gaps between d levels.", "Coordinates of k are in the reciprocal axes of the conventional cell.", "The remaining notes are on the crystal's structure and ground state.", "In our tests on compounds of Rh, Ir, Pd, Pt or Au with oxygen or a halogen, the gap in r²SCAN was typically 30 to 50% narrower than HSE06's, which may itself be too wide."], "values": {"refractive_index_at_long_wavelengths": 1.86, "electronic_permittivity": 3.47, "refractive_index_at_589_nm": 1.92, "refractive_index_at_589_nm_by_polarisation": {"at 28° from c": 1.7, "along b": 1.99, "at 46° from a": 2.04}, "birefringence_at_long_wavelengths": 0.293, "birefringence_at_589_nm": 0.332, "abbe_number": 22, "onset_of_direct_absorption_at_1_per_μm_eV": 4.14, "onset_above_band_gap_eV": 0.37, "onset_of_direct_absorption_at_10_per_μm_eV": 4.7, "direct_absorption_at_589_nm_per_μm": 0, "efficiency_of_an_ideal_solar_cell_0.5_μm_thick_by_direct_absorption_percent": 0.0}, "structure": {"cell": {"a": 4.919, "b": 9.77, "c": 5.159, "beta": 108.22}, "sites": [["Na", "4g", 0, 0.3125, 0], ["Li", "2a", 0, 0, 0], ["Li", "4h", 0, 0.214, 0.5], ["Au", "2d", 0, 0.5, 0.5], ["O", "8j", 0.2299, 0.1422, 0.2788]], "relaxed_in": "r²SCAN", "starting_structure": "a calculated one, made by putting other elements into a structure from the Materials Project or the Crystallography Open Database and relaxing it with the learned potential PET-OMat"}, "ground_state": {"method": "r²SCAN", "program": "dft", "energy_above_hull_meV_per_atom": 24, "magnetic_order": "none"}, "notes_on_the_results": {"notes": ["Every transition is moved up by 1.30 eV, which makes the least direct gap 3.76 eV, as in HSE06. That is also its band gap.", "The transition across r²SCAN's least direct gap, at the zone-boundary point k = (0, 1, 0.5), is forbidden or nearly so: its Kane energy 2|p|²/m is under 0.01 eV. The first transition at that point whose mean Kane energy is 1 eV or more lies 1.81 eV higher.", "Direct absorption that is under 1 per μm, but can still matter in a thick piece, begins at the least direct gap of 3.76 eV.", "The polarisations' onsets lie close together: their spread, from where one reaches 1 per μm to where all do, is 0.04 eV.", "Up to 11 eV, the mean ε₂, smoothed by 0.1 eV, has peaks of 6.5 at 5.8 eV, 4.8 at 7.0 eV, 2.8 at 8.3 eV and 1.9 at 9.6 eV.", "In hindsight, the test on AgO probably shows no error of HSE06's."]}, "run_times": {"this_property": ["HSE06 single point with band energies (10 atoms, 80 k-points, bands at 2 k-points): 6 s on 16 vCPUs (AMD EPYC).", "r²SCAN single point with independent-particle optics (10 atoms, 180 k-points, 63 bands, k·p interpolation between the k-points): 16 s on 4 vCPUs (AMD EPYC).", "r²SCAN single point with independent-particle optics (10 atoms, 180 k-points, 1 k-point for the optics, 15 empty bands): 7 s on 4 vCPUs (AMD EPYC).", "Together these used 3.1 vCPU-minutes."]}}